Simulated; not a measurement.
{"material": "amorphous As₃₈Se₃₇Te₂₅", "family": "infrared chalcogenide glasses", "design": {"base": "Se", "second": "Te", "second_percent": 25, "third": "As", "third_percent": 38, "fourth": null, "fourth_percent": 0}, "nominal_atomic_percent": {"As": 38.0, "Se": 37.0, "Te": 25.0}, "method": "One cell of this glass, which learned potentials quenched from the melt and DFT then relaxed. One cell's values scatter about the glass's. The melts were cooled under a load, which was chosen to bring six trial glasses near their measured densities. So fast a quench leaves more disorder than a real glass has, and the composition may really crystallise or unmix. VASP then calculated the cells in r²SCAN+rVV10 at one k-point, without spin. A cell counts as relaxed if no force is over 0.15 eV/Å. A learned potential proposes how the ions follow a strain or a field, and directions in which it slides are pinned. That can leave one cell's modulus a fifth too high. The moduli are Voigt's averages, an upper bound. Neighbours are counted within 0.4 Å of the sum of their covalent radii but not across four-membered rings, and their means are over the atoms. The mean bond length averages each kind of bond's median. The formation energy is from the elements' crystals and molecules, whose runs had their own cutoff and k-meshes, with no correction. The electrons' responses are plain r²SCAN's. The spectrum is of independent electrons on a finer mesh, with the empty bands raised by HSE06's shift. Tauc's line is fitted where α is 100,000 to 400,000 per cm. The index is at 1550 nm, from that spectrum alone. The index leaves out the defects' absorption, below the Tauc gap or under 0.25 eV in r²SCAN. A nearly gapless cell's index can be a fifth from the others'.", "check_against_measurements": {"summary": "Against measurements on chalcogenide films and glasses, this method's mean error, and its root-mean-square error in a change, were: density 3% low and 4% (32 cases, and 1 with no value); Young's modulus 14% low and 20% (32 cases); index 7% high and 11% (18 cases); dielectric constant κ 4% high and 24% (8 cases, and 2 with no value); Tauc gap 22% low and 29% (27 cases). Over amorphous materials of all sorts, they were 1% high and 2% for 50 bond lengths, and 1% high and 13% for 53 coordination numbers. Between like materials the Tauc gap did no better than predicting no change. There were too few cases to judge dielectric constant κ. No formation energy or thermal conductivity was compared.", "properties": {"density": {"bar": "met", "least_change_taken_as_resolved": "10%"}, "Young's modulus": {"bar": "missed, with an error in a change of 20%, against a bar of 13% and 44% for predicting no change", "least_change_taken_as_resolved": "22%"}, "refractive index": {"bar": "missed, with an error in a change of 11%, against a bar of 3.5% and 22% for predicting no change", "least_change_taken_as_resolved": "13%"}, "mean bond length": {"bar": "missed, with an error in a change of 2.7% among films, against a bar of 2% and 22% for predicting no change", "least_change_taken_as_resolved": "4%"}, "mean coordination number": {"bar": "missed, with an error in a change of 13% (15% among films), against a bar of 10% and 69% for predicting no change", "least_change_taken_as_resolved": "17%"}}, "failed": {"Tauc gap, between like materials": "an error in a change of 29%, against a bar of 9% and 24% for predicting no change"}}, "atoms_in_the_cell": {"As": 38, "Se": 37, "Te": 25}, "density_g_per_cm3": 4.797, "youngs_modulus_gpa": 14.488, "mean_coordination": 2.46, "mean_bond_length_angstrom": 2.528, "formation_energy_ev_per_atom": 0.025, "static_dielectric_constant": 15.016, "refractive_index": 3.265, "tauc_gap_ev": 1.166, "bulk_modulus_gpa": 12.817, "shear_modulus_gpa": 5.523, "electronic_dielectric_constant": 9.857, "hse06_gap_between_levels_at_gamma_ev": 1.462, "failures": [], "structure_from_the_learned_potential": {"cubic_cell_side_angstrom": 14.425, "positions_angstrom": {"As": [[1.728, 6.231, 10.984], [11.297, 2.225, 10.851], [1.698, 12.668, 6.511], [2.173, 4.805, 0.9], [4.622, 7.791, 12.784], [9.961, 2.253, 0.167], [3.413, 2.349, 11.309], [4.035, 0.466, 6.007], [1.027, 0.397, 9.408], [12.343, 10.764, 5.051], [8.283, 12.276, 8.791], [0.936, 10.306, 0.526], [9.472, 5.148, 3.223], [6.411, 0.886, 14.283], [6.727, 2.422, 7.826], [11.535, 10.459, 11.064], [8.575, 11.009, 5.236], [5.808, 9.391, 1.193], [9.918, 3.419, 7.234], [4.014, 6.986, 8.709], [14.002, 9.332, 3.769], [3.793, 8.031, 0.703], [0.936, 14.147, 0.35], [13.913, 0.664, 2.131], [9.576, 8.439, 13.254], [6.323, 13.792, 8.287], [6.213, 5.052, 10.475], [13.948, 7.396, 0.25], [13.298, 13.003, 4.454], [7.993, 8.168, 3.627], [5.189, 11.933, 9.551], [7.136, 2.56, 2.992], [8.256, 11.958, 12.054], [12.271, 6.76, 11.375], [4.071, 1.972, 2.58], [1.886, 3.989, 8.307], [3.011, 9.441, 5.895], [13.047, 6.29, 9.007]], "Se": [[9.861, 11.98, 7.013], [7.963, 9.55, 11.781], [6.219, 7.283, 9.569], [14.178, 5.622, 12.385], [2.459, 8.365, 11.807], [8.842, 1.238, 7.341], [7.282, 5.883, 3.92], [5.587, 2.314, 5.684], [1.866, 2.967, 2.471], [9.719, 1.148, 12.457], [7.812, 4.536, 7.124], [2.967, 11.205, 13.883], [5.546, 12.988, 6.164], [0.767, 6.377, 2.058], [2.261, 12.695, 8.804], [2.174, 0.166, 11.539], [13.126, 8.901, 12.036], [8.391, 8.666, 5.946], [13.161, 2.573, 0.86], [6.784, 10.441, 8.514], [3.627, 9.309, 8.24], [10.124, 10.274, 0.29], [9.411, 2.832, 3.82], [7.083, 0.273, 2.515], [0.835, 10.361, 6.393], [0.701, 7.414, 9.169], [3.57, 2.296, 8.912], [1.566, 3.152, 6.06], [1.29, 10.85, 2.833], [10.108, 3.966, 9.67], [3.273, 0.011, 3.735], [5.83, 9.21, 3.587], [12.677, 9.01, 1.765], [5.892, 12.307, 11.857], [13.979, 13.683, 6.755], [4.073, 1.27, 0.27], [10.384, 10.753, 3.659]], "Te": [[12.935, 4.579, 4.079], [4.66, 5.173, 12.599], [11.838, 13.485, 1.802], [9.955, 8.865, 9.68], [12.06, 8.482, 7.788], [13.783, 12.217, 13.931], [11.148, 0.049, 4.384], [7.735, 6.777, 14.223], [11.533, 6.438, 0.804], [7.423, 3.309, 0.311], [11.104, 0.244, 9.095], [11.13, 4.315, 13.413], [13.27, 13.648, 10.578], [0.222, 1.696, 13.219], [4.549, 11.745, 1.329], [14.348, 3.186, 9.769], [5.935, 1.712, 11.525], [2.07, 7.03, 5.435], [13.066, 11.13, 9.056], [4.446, 5.77, 1.885], [13.547, 2.397, 5.672], [8.248, 11.999, 0.28], [4.461, 6.029, 6.284], [8.481, 5.389, 11.837], [10.962, 6.139, 5.225]]}}, "structure_relaxed_by_dft": {"cubic_cell_side_angstrom": 14.583, "positions_angstrom": {"As": [[1.729, 6.644, 10.916], [11.546, 2.131, 10.912], [1.764, 12.71, 6.559], [2.178, 4.904, 0.942], [4.597, 7.969, 12.895], [10.794, 2.234, 0.185], [3.542, 2.414, 11.493], [4.123, 0.472, 6.218], [0.997, 0.342, 9.455], [12.523, 10.964, 5.032], [8.389, 12.271, 8.849], [0.91, 10.381, 0.521], [9.621, 5.293, 3.303], [6.503, 0.683, 0.247], [6.887, 2.429, 7.889], [11.614, 10.66, 11.085], [8.69, 11.148, 5.179], [5.75, 9.48, 1.248], [10.082, 3.356, 7.457], [4.131, 6.998, 8.697], [14.164, 9.448, 3.793], [3.724, 8.117, 0.681], [0.925, 14.189, 0.242], [14.067, 0.633, 2.05], [9.575, 8.447, 13.431], [6.489, 13.885, 8.404], [6.156, 5.124, 10.671], [14.021, 7.473, 0.372], [13.519, 13.23, 4.478], [7.993, 8.257, 3.647], [5.261, 12.095, 9.681], [7.255, 2.745, 2.964], [8.296, 12.068, 12.2], [12.399, 6.971, 11.407], [4.053, 2.01, 2.652], [1.82, 4.107, 8.565], [3.027, 9.435, 6.029], [13.251, 6.683, 9.035]], "Se": [[9.942, 12.036, 7.022], [8.069, 9.629, 11.887], [6.263, 7.347, 9.712], [14.34, 5.814, 12.225], [2.435, 8.669, 11.987], [8.943, 1.197, 7.339], [7.374, 5.945, 3.973], [5.635, 2.345, 5.815], [1.858, 3.067, 2.524], [10.421, 0.928, 12.77], [8.01, 4.521, 7.181], [2.947, 11.356, 14.126], [5.69, 13.175, 6.251], [0.761, 6.447, 2.14], [2.339, 12.631, 8.818], [2.154, 0.143, 11.632], [13.129, 9.11, 12.205], [8.431, 8.831, 5.948], [13.262, 2.515, 0.708], [6.752, 10.517, 8.61], [3.586, 9.333, 8.401], [10.197, 10.341, 0.221], [9.56, 2.93, 3.724], [7.108, 0.378, 2.677], [0.836, 10.416, 6.375], [0.62, 7.993, 9.257], [3.701, 2.638, 9.103], [1.668, 3.278, 6.26], [1.254, 10.965, 2.831], [10.03, 3.735, 9.898], [3.221, 0.157, 3.971], [5.811, 9.256, 3.635], [12.761, 9.029, 1.834], [5.946, 12.452, 12.017], [14.194, 13.788, 6.793], [4.088, 1.009, 0.473], [10.554, 10.898, 3.641]], "Te": [[13.176, 4.821, 4.333], [4.446, 5.367, 12.669], [11.988, 13.637, 1.755], [9.989, 9.052, 9.77], [12.048, 8.68, 7.746], [13.917, 12.255, 14.004], [11.345, 0.058, 4.335], [7.666, 6.853, 14.397], [11.639, 6.371, 0.741], [7.397, 3.139, 0.301], [11.26, 0.115, 9.218], [11.316, 4.421, 13.381], [13.47, 13.71, 10.628], [0.343, 1.548, 13.172], [4.542, 11.842, 1.424], [14.503, 2.92, 9.872], [5.981, 1.799, 11.788], [2.15, 6.994, 5.614], [13.122, 11.179, 9.004], [4.441, 5.901, 1.896], [13.878, 2.524, 5.708], [8.292, 12.012, 0.263], [4.719, 6.31, 6.217], [8.367, 5.409, 12.117], [10.988, 6.142, 5.41]]}}, "run_times": ["melt and quench on a learned NEP in LAMMPS, and an anneal on PET-MAD-S 1.6, 6 runs (100 atoms): 778 to 1,245 s each on 4 vCPUs (AMD EPYC, Intel Xeon).", "r²SCAN+rVV10 relaxation in VASP, 6 runs (100 atoms): 669 to 1,656 s each on 16 vCPUs (AMD EPYC, Intel Xeon).", "r²SCAN response to a field in VASP, with no result, 2 runs: 72 to 80 s each on 16 vCPUs (Intel Xeon).", "r²SCAN+rVV10 elastic constants in VASP, 6 runs (100 atoms): 690 to 1,148 s each on 16 vCPUs (AMD EPYC, Intel Xeon).", "HSE06 levels in VASP, 4 runs (100 atoms): 144 to 253 s each on 16 vCPUs (AMD EPYC, Intel Xeon).", "r²SCAN optical spectrum in VASP, 4 runs (100 atoms): 429 to 858 s each on 16 vCPUs (AMD EPYC, Intel Xeon).", "r²SCAN response to a field in VASP, 2 runs (100 atoms): 1,761 to 1,858 s each on 16 vCPUs (AMD EPYC).", "r²SCAN+rVV10 force constants in VASP, 2 runs (100 atoms): 474 to 525 s each on 16 vCPUs (AMD EPYC, Intel Xeon)."]}